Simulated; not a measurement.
{"formula": "La2ScMg", "space_group": "P4mm", "property": "a calculation that gave no result", "of": {"calculation": "a calculation of field gradients", "settings": {"element": "Sc", "spin_orbit": false}}, "method": {"name": "a calculation of field gradients, for the crystal as relaxed in r²SCAN", "program": "dft"}, "notes": ["The remaining notes are on the crystal's structure and ground state.", "r²SCAN can give a metal moments that are too large, or that the real one lacks, and can choose the wrong order."], "structure": {"cell": {"a": 3.704, "c": 9.029}, "sites": [["La", "1a", 0, 0, 0], ["La", "1b", 0.5, 0.5, 0.295], ["Sc", "1a", 0, 0, 0.5532], ["Mg", "1b", 0.5, 0.5, 0.7439]], "relaxed_in": "r²SCAN", "starting_structure": "a calculated one from the Alexandria database"}, "ground_state": {"method": "r²SCAN", "program": "dft", "energy_above_hull_meV_per_atom": 63, "magnetic_order": "antiferromagnetic"}, "notes_on_the_results": {"notes": ["The electrons settled in another state when they were calculated again."]}, "run_times": {"this_calculation": ["r²SCAN single point with electric field gradients, 3 runs (8 atoms, spin-polarised): from 3.6 min (864 k-points) to 10 min (1,536 k-points) on 16 vCPUs (Intel Xeon), summing to 18 min."]}}